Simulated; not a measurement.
{"formula": "Sc4As3", "space_group": "I-43d", "property": "electric field gradients and quadrupole couplings", "method": {"name": "r²SCAN", "program": "dft", "known_error": "In our tests on 74 crystals, none a known magnet or with a U, 83 quadrupole couplings lay typically 10% from the measured ones, but small ones can be far off, and in four salts with nearly degenerate d orbitals Fe's Mössbauer splittings were mostly 1.6 to 3 times too large."}, "notes": ["The gradients are for atoms at rest. Vzz is the tensor's principal value of largest size. A coupling is the size of eQVzz/h, for the isotope's tabulated quadrupole moment Q (Stone, IAEA, INDC(NDS)-0833, 2021).", "The gradients are those of the magnetic state, whose order, uneven filling of the orbitals or slight distortion can give a site a gradient or an asymmetry that the structure's symmetry forbids. Where it makes a site's atoms differ, the largest is given. An NQR line leaves out the hyperfine field of that order, which would split it."], "caution": "Some of these results are doubtful; see the notes after them.", "structure": {"cell": {"a": 8.181}, "sites": [["Sc", "16c", 0.0698, 0.0698, 0.0698], ["As", "12a", 0.375, 0, 0.25]], "relaxed_in": "r²SCAN", "starting_structure": "a calculated one, made by putting other elements into a structure from the Materials Project or the Crystallography Open Database and relaxing it with the learned potential PET-OMat"}, "values": {"sites": {"Sc": {"Vzz_1e21_V_per_m2": 0.12, "asymmetry": 0.0, "isotope": "45Sc", "quadrupole_coupling_size_MHz": 0.627, "highest_NQR_line_MHz": 0.134}, "As": {"Vzz_1e21_V_per_m2": 6.41, "asymmetry": 0.0, "Vzz_axis": "along ⟨100⟩", "isotope": "75As", "quadrupole_coupling_size_MHz": 48.2, "highest_NQR_line_MHz": 24.1}}}, "ground_state": {"method": "r²SCAN", "program": "dft", "energy_above_hull_meV_per_atom": 46, "magnetic_order": "ferromagnetic"}, "notes_on_the_results": {"notes": ["Among the atoms of As, Vzz lies along 3 different directions.", "By Löwdin's projections, As's p orbital along the axis of Vzz holds 1.35 electrons, and the two across it 1.40 each on average. These counts move charge from anions to cations, so they compare only between sites with like neighbours, and to about 0.03 electron. In our tests an imbalance of under 0.2 electron followed the gradient poorly.", "At Sc, a coarser mesh of k-points may change the gradient by up to a quarter, or by 0.04 × 10²¹ V/m² where it is small.", "The remaining notes are on the crystal's structure and ground state.", "DFT often gives a metal weak moments that the real one lacks, so this one's may not be real."]}, "run_times": {"this_property": ["r²SCAN single point with electric field gradients (14 atoms, 9×9×9 k-mesh, spin-polarised): 49 s on 16 vCPUs (AMD EPYC).", "r²SCAN single point with electric field gradients (14 atoms, 7×7×7 k-mesh, spin-polarised): 1.7 min on 4 vCPUs (AMD EPYC).", "r²SCAN single point (14 atoms, 7×7×7 k-mesh, spin-polarised): 2.1 min on 4 vCPUs (AMD EPYC).", "Together these used 28 vCPU-minutes."]}}